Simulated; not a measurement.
{"formula": "BaSr7MnTi7O24", "space_group": "R3m", "property": "electric field gradients and quadrupole couplings", "method": {"name": "r²SCAN+U (U = 1.7 eV on Mn and 1.4 eV on Ti)", "program": "dft", "known_error": "In our tests on 74 crystals, none a known magnet or with a U, 83 quadrupole couplings lay typically 10% from the measured ones, but small ones can be far off, and in four salts with nearly degenerate d orbitals Fe's Mössbauer splittings were mostly 1.6 to 3 times too large."}, "notes": ["The gradients are for atoms at rest. Vzz is the tensor's principal value of largest size. A coupling is the size of eQVzz/h, for the isotope's tabulated quadrupole moment Q (Stone, IAEA, INDC(NDS)-0833, 2021). A site's number counts its element's sites in the structure's order.", "The gradients are those of the magnetic state, whose order, uneven filling of the orbitals or slight distortion can give a site a gradient or an asymmetry that the structure's symmetry forbids. Where it makes a site's atoms differ, the largest is given. An NQR line leaves out the hyperfine field of that order, which would split it.", "The remaining notes are on the crystal's structure and ground state.", "In our tests on oxides, the gap in r²SCAN with a U missed measured ones by 0.5 eV on average, and was about as often too wide as too narrow.", "r²SCAN+U can choose the wrong magnetic order, or give one to a crystal that really has none."], "caution": "Some of these results are doubtful; see the notes after them.", "values": {"sites": {"Ba": {"Vzz_1e21_V_per_m2": -0.6, "asymmetry": 0.0, "isotope": "137Ba", "quadrupole_coupling_size_MHz": 3.43, "highest_NQR_line_MHz": 1.71}, "Sr1": {"Vzz_1e21_V_per_m2": -0.41, "asymmetry": 0.0, "isotope": "87Sr", "quadrupole_coupling_size_MHz": 3.0, "highest_NQR_line_MHz": 0.5}, "Sr2": {"Vzz_1e21_V_per_m2": 0.88, "asymmetry": 0.66, "isotope": "87Sr", "quadrupole_coupling_size_MHz": 6.47, "highest_NQR_line_MHz": 1.04}, "Sr3": {"Vzz_1e21_V_per_m2": -0.41, "asymmetry": 0.88, "isotope": "87Sr", "quadrupole_coupling_size_MHz": 3.02, "highest_NQR_line_MHz": 0.47}, "Mn": {"Vzz_1e21_V_per_m2": 0.101, "asymmetry": 0.0, "Vzz_axis": "along c", "isotope": "55Mn", "quadrupole_coupling_size_MHz": 0.806, "highest_NQR_line_MHz": 0.242}, "Ti1": {"Vzz_1e21_V_per_m2": 0.24, "asymmetry": 0.0, "isotope": "49Ti", "quadrupole_coupling_size_MHz": 1.44, "highest_NQR_line_MHz": 0.309}, "Ti2": {"Vzz_1e21_V_per_m2": -0.64, "asymmetry": 0.45, "isotope": "49Ti", "quadrupole_coupling_size_MHz": 3.79, "highest_NQR_line_MHz": 0.796}, "Ti3": {"Vzz_1e21_V_per_m2": 3.42, "asymmetry": 0.07, "isotope": "49Ti", "quadrupole_coupling_size_MHz": 20.4, "highest_NQR_line_MHz": 4.38}, "O1": {"Vzz_1e21_V_per_m2": 2.04, "asymmetry": 0.06, "isotope": "17O", "quadrupole_coupling_size_MHz": 1.26, "highest_NQR_line_MHz": 0.378}, "O2": {"Vzz_1e21_V_per_m2": 8.19, "asymmetry": 0.07, "isotope": "17O", "quadrupole_coupling_size_MHz": 5.07, "highest_NQR_line_MHz": 1.52}, "O3": {"Vzz_1e21_V_per_m2": 2.11, "asymmetry": 0.25, "isotope": "17O", "quadrupole_coupling_size_MHz": 1.31, "highest_NQR_line_MHz": 0.387}, "O4": {"Vzz_1e21_V_per_m2": 7.75, "asymmetry": 0.02, "isotope": "17O", "quadrupole_coupling_size_MHz": 4.8, "highest_NQR_line_MHz": 1.44}, "O5": {"Vzz_1e21_V_per_m2": 2.16, "asymmetry": 0.34, "isotope": "17O", "quadrupole_coupling_size_MHz": 1.33, "highest_NQR_line_MHz": 0.391}, "O6": {"Vzz_1e21_V_per_m2": 2.06, "asymmetry": 0.27, "isotope": "17O", "quadrupole_coupling_size_MHz": 1.28, "highest_NQR_line_MHz": 0.377}}}, "structure": {"cell": {"a": 11.054, "c": 13.536}, "sites": [["Ba", "3a", 0, 0, -0.0001], ["Sr", "3a", 0, 0, 0.4972], ["Sr", "9b", 0.1657, 0.8343, 0.3312], ["Sr", "9b", 0.168, 0.832, 0.8323], ["Mn", "3a", 0, 0, 0.2493], ["Ti", "3a", 0, 0, 0.7475], ["Ti", "9b", 0.1659, 0.8341, 0.5815], ["Ti", "9b", 0.168, 0.832, 0.0818], ["O", "9b", 0.0831, 0.9169, 0.6643], ["O", "9b", 0.083, 0.917, 0.1693], ["O", "9b", 0.2488, 0.7512, 0.4966], ["O", "9b", 0.2517, 0.7483, 0.9982], ["O", "18c", 0.0004, 0.2534, 0.9988], ["O", "18c", 0.0847, 0.4176, 0.1651]], "relaxed_in": "r²SCAN+U (U = 1.7 eV on Mn and 1.4 eV on Ti)", "starting_structure": "a calculated one from the Materials Project"}, "ground_state": {"method": "r²SCAN+U", "program": "dft", "energy_above_hull_meV_per_atom": 9, "magnetic_order": "antiferromagnetic"}, "notes_on_the_results": {"notes": ["By Löwdin's projections, Mn's d orbitals hold 4.96 electrons, and dxy + dx²−y² − (dxz + dyz)/2 − dz² is −0.01, with z along the axis of Vzz. These counts move charge from anions to cations, so they compare only between sites with like neighbours, and to about 0.03 electron. A positive imbalance makes Vzz more positive, but uneven p orbitals, which aren't counted, often outweigh it.", "Where the asymmetry is near 1, Vzz's sign and axis say little."]}, "run_times": {"this_property": ["r²SCAN+U single point with electric field gradients (80 atoms, 50 k-points, spin-polarised): 3.5 min on 16 vCPUs (AMD EPYC).", "r²SCAN+U single point (80 atoms, 50 k-points, spin-polarised): 4.8 min on 16 vCPUs (AMD EPYC).", "Together these used 2.2 vCPU-hours."]}}